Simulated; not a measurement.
{"formula": "MgO", "crystal": "MgO", "space_group": "Fm-3m", "property": "how much a point defect lowers the lattice thermal conductivity", "of": {"defect": "S on O's site", "site": "4b (0.5, 0.5, 0.5)", "charge": 0, "unpaired_electrons": 0, "guest's_distance_from_that_site_in_r²SCAN_Å": 0.0, "masses_amu": {"S": 32.1, "O": 16.0}, "1e20_per_cm3_as_percent_of_the_atoms": 0.092}, "series": ["Defects on O's site in MgO, at a charge of 0, as scatterers of heat", "S on O's site in MgO, at each charge, as a scatterer of heat", "S on O's site in different crystals, at a charge of 0, as a scatterer of heat"], "method": {"programs": "VASP 6.6.1 for the forces, phono3py 4.13 for three-phonon scattering and the Boltzmann equation, FourPhonon 1.3 for four-phonon scattering, and our own scripts for the sum over the three lowest branches, isotope scattering (by Tamura's formula), relaxations, force constants and T-matrix", "steps": ["The defect's spin and starting structure were taken from a separate search of ours in VASP, among several structures.", "It was relaxed in r²SCAN in supercells of 64 and 216 sites, and from r²SCAN's structure in HSE06 and in PBEsol in 64, each at that method's own lattice constants. Since one k-point can distort a defect in the small supercell, r²SCAN relaxed it there with 4 symmetric ones, and the force that one alone then leaves was taken out of the other two methods' relaxations. Its distances and stretching constants are given for the large supercell in r²SCAN, and for the small one in the other two.", "In each of those, force constants were calculated for the guest and its first neighbours, and for any far-moved or spin-bearing atoms and their neighbours, by moves of ±0.02 Å, with symmetry used for equivalent atoms. In r²SCAN's small supercell that was done for the nearest 19 atoms, out to about the second neighbours, and every method takes the outer ones' part from there. HSE06 and PBEsol take the change from the small supercell to the large one from r²SCAN. Further out, to about 8 Å, the change in the force constants comes from the defect's strain and the pure crystal's third-order constants.", "Each phonon's rate of scattering is the T-matrix's, which holds to all orders for one defect in an endless crystal (after Mingo and others, 2010). It's averaged over the defect's orientations, multiplied by the concentration, and added to the phonon's other rates. A rate that is given for a frequency is a weighted mean over the phonons within about 12% of it, each scaled to it as the fourth power (or within about 20% and as the square, for the pure crystal's). So near a sharp resonance it can be far from the rate at that very frequency. Mass and bonds interfere, so their separate parts don't add up to the whole. A resonance here is a frequency at which one scattering channel's phase shift rises through an odd multiple of π/2, where that channel scatters as strongly as it can. It may be sharp or very broad, and is counted only if the shift goes on by at least 0.1π before it falls back. The shifts are found with the crystal's spectrum smoothed over about 0.2% of its highest frequency, so a resonance that needs a sharper feature of that spectrum, such as a flat band's edge, isn't counted. In 200 tests on coarser grids of frequencies and wavevectors, 96% gave the same result within 3%. In the others the lowest resonance moved by up to 60%, or was found on only one grid.", "The pure crystal was relaxed in each method, at 0 K and with no thermal expansion. HSE06's was relaxed in r²SCAN with the hybrid's change in the forces and stress added, as found in a supercell of 64 atoms.", "Its harmonic force constants come from moving each atom by ±0.02 Å, in r²SCAN in a supercell of 216 atoms. HSE06's and PBEsol's are those, plus the method's own difference from r²SCAN in 64 atoms. Each supercell has one k-point, away from Γ, and a cutoff of 420 eV. The dipoles' long-range part has VASP's Born charges in PBEsol, and the electronic permittivity in r²SCAN from our DFT code. It's multiplied by 1.01 in HSE06 and 0.92 in PBEsol, as fitted to their distant force constants.", "Its third- and fourth-order constants were fitted to the forces in small, randomly shaken supercells, in r²SCAN and in PBEsol. HSE06 has no fit of its own. It takes r²SCAN's, with the third order multiplied by 0.98, the ratio of the two methods' cubic forces in one shaken supercell.", "The conductivity is the lattice's alone, with three-phonon, four-phonon and natural isotope scattering, and is a mean over directions unless one is named. Relaxation times were summed over a mesh of 29,791 wavevectors, except in the three lowest branches, which our own script summed over 6,000 distinct ones that crowd towards Γ. There the three- and four-phonon rates are interpolated, with the three-phonon ones near Γ calculated on meshes two and four times as fine. For longer waves than were calculated, both are taken to fall as the square of the frequency. What the full solution of the Boltzmann equation adds to the relaxation times' result was taken from a mesh of 9,261 wavevectors, and the tunnelling between branches was added."], "known_error": "This method missed our pass mark against measurements at 300 K. For 11 impurities that give few free carriers, r²SCAN's added thermal resistivity is typically off by a factor of 1.6, either way, where the mark was 1.5. The worst three are off by 2.5 to 3, and the conductivity itself typically by 22%. Of 21 pairs of their samples that differ clearly, 15 are in the right order. A twelfth impurity gave no result. No oxide is in that check. The change in the force constants is cut off beyond the nearest atoms, in every method alike. Against r²SCAN's own forces for a frozen sound wave, on ten dopants, that put the bonds' part of the scattering off by about 10% in the middle of the acoustic band, and by a typical factor of 1.5 (2.7 at worst) at the lowest frequencies tested, either way. Against published calculations of 12 defects, r²SCAN's added resistivity is within 40% for nine. For three shallow dopants it's about two to four times smaller than theirs, which we haven't explained."}, "results": {"r²SCAN": {"mean_conductivity_at_300_K_W_per_m_K": {"pure": 50.4, "1e17 per cm³": 50.3, "1e18 per cm³": 50.2, "1e19 per cm³": 48.5, "1e20 per cm³": 39.1, "1e21 per cm³": 21.4}, "defects_per_cm3_that_lower_it_by": {"a tenth": 3.2e+19, "half": 5.9e+20}, "with_1e20_defects_per_cm3": {"fall_at_300_K_percent": 22, "added_thermal_resistivity_at_300_K_m_K_per_kW": 5.7, "conductivity_at_300_K_with_part_of_the_scattering_W_per_m_K": {"the change of mass alone": 47.8, "the change of the bonds alone": 38.9}, "other_conductivities_W_per_m_K": {"at 200 K": {"pure": 81.8, "with_defects": 58.1}, "at 400 K": {"pure": 36.0, "with_defects": 29.7}, "at 600 K": {"pure": 22.3, "with_defects": 19.7}, "with boundaries that limit free paths to 20 nm, at 300 K": {"pure": 19.7, "with_defects": 16.1}, "with boundaries that limit free paths to 100 nm, at 300 K": {"pure": 32.9, "with_defects": 25.1}, "with boundaries that limit free paths to 1000 nm, at 300 K": {"pure": 44.2, "with_defects": 33.5}}, "below_which_half_of_the_heat_is_carried_by_relaxation_times_at_300_K": {"frequency_THz": {"pure": 6.9}, "free_path_nm": {"pure": 33}}, "mean_scattering_rates_of_phonons_at_300_K_per_ns": {"2 THz": {"by_the_defects": 0.13, "by_their_mass_alone": 0.038, "by_their_bonds_alone": 0.11, "in_the_pure_crystal": 55}, "3 THz": {"by_the_defects": 0.83, "by_their_mass_alone": 0.2, "by_their_bonds_alone": 0.78, "in_the_pure_crystal": 140}, "4 THz": {"by_the_defects": 3.6, "by_their_mass_alone": 0.69, "by_their_bonds_alone": 3.5, "in_the_pure_crystal": 300}, "6 THz": {"by_the_defects": 57, "by_their_mass_alone": 4.4, "by_their_bonds_alone": 46, "in_the_pure_crystal": 330}, "8 THz": {"by_the_defects": 200, "by_their_mass_alone": 11, "by_their_bonds_alone": 210, "in_the_pure_crystal": 370}, "12 THz": {"by_the_defects": 190, "by_their_mass_alone": 19, "by_their_bonds_alone": 190, "in_the_pure_crystal": 540}}}, "lowest_resonance": {"frequency_THz": 7.0}, "the_guest's_neighbours": [{"to": "6 Mg", "distance_Å": 2.27, "stretching_constant_eV_per_Å2": 8.2}], "O's_neighbours_in_the_pure_crystal": [{"to": "6 Mg", "distance_Å": 2.1, "stretching_constant_eV_per_Å2": 1.4}], "principal_stiffnesses_against_moving_that_atom_alone_eV_per_Å2": {"S": [21.6, 21.6, 21.6], "O in the pure crystal": [12.7, 12.7, 12.7]}}, "HSE06": {"mean_conductivity_at_300_K_W_per_m_K": {"pure": 51.2, "1e17 per cm³": 51.2, "1e18 per cm³": 51.0, "1e19 per cm³": 49.4, "1e20 per cm³": 39.8, "1e21 per cm³": 21.9}, "defects_per_cm3_that_lower_it_by": {"a tenth": 3.3e+19, "half": 6e+20}, "with_1e20_defects_per_cm3": {"fall_at_300_K_percent": 22, "added_thermal_resistivity_at_300_K_m_K_per_kW": 5.6, "conductivity_at_300_K_with_part_of_the_scattering_W_per_m_K": {"the change of mass alone": 48.6, "the change of the bonds alone": 39.7}, "other_conductivities_W_per_m_K": {"at 200 K": {"pure": 83.3, "with_defects": 59.3}, "at 400 K": {"pure": 36.7, "with_defects": 30.3}, "at 600 K": {"pure": 22.6, "with_defects": 20.0}, "with boundaries that limit free paths to 20 nm, at 300 K": {"pure": 19.8, "with_defects": 16.2}, "with boundaries that limit free paths to 100 nm, at 300 K": {"pure": 33.2, "with_defects": 25.3}, "with boundaries that limit free paths to 1000 nm, at 300 K": {"pure": 44.8, "with_defects": 34.0}}, "below_which_half_of_the_heat_is_carried_by_relaxation_times_at_300_K": {"frequency_THz": {"pure": 6.8}, "free_path_nm": {"pure": 34}}, "mean_scattering_rates_of_phonons_at_300_K_per_ns": {"2 THz": {"by_the_defects": 0.13, "by_their_mass_alone": 0.039, "by_their_bonds_alone": 0.11, "in_the_pure_crystal": 53}, "3 THz": {"by_the_defects": 0.86, "by_their_mass_alone": 0.21, "by_their_bonds_alone": 0.79, "in_the_pure_crystal": 130}, "4 THz": {"by_the_defects": 3.8, "by_their_mass_alone": 0.7, "by_their_bonds_alone": 3.6, "in_the_pure_crystal": 290}, "6 THz": {"by_the_defects": 64, "by_their_mass_alone": 4.5, "by_their_bonds_alone": 49, "in_the_pure_crystal": 330}, "8 THz": {"by_the_defects": 190, "by_their_mass_alone": 11, "by_their_bonds_alone": 210, "in_the_pure_crystal": 370}, "12 THz": {"by_the_defects": 190, "by_their_mass_alone": 20, "by_their_bonds_alone": 190, "in_the_pure_crystal": 540}}}, "lowest_resonance": {"frequency_THz": 6.9}, "the_guest's_neighbours": [{"to": "6 Mg", "distance_Å": 2.26, "stretching_constant_eV_per_Å2": 8.5}], "O's_neighbours_in_the_pure_crystal": [{"to": "6 Mg", "distance_Å": 2.1, "stretching_constant_eV_per_Å2": 1.3}], "principal_stiffnesses_against_moving_that_atom_alone_eV_per_Å2": {"S": [20.7, 20.7, 20.7], "O in the pure crystal": [12.8, 12.8, 12.8]}}, "PBEsol": {"mean_conductivity_at_300_K_W_per_m_K": {"pure": 50.5, "1e17 per cm³": 50.5, "1e18 per cm³": 50.3, "1e19 per cm³": 48.6, "1e20 per cm³": 38.6, "1e21 per cm³": 20.7}, "defects_per_cm3_that_lower_it_by": {"a tenth": 3e+19, "half": 5.3e+20}, "with_1e20_defects_per_cm3": {"fall_at_300_K_percent": 24, "added_thermal_resistivity_at_300_K_m_K_per_kW": 6.1, "conductivity_at_300_K_with_part_of_the_scattering_W_per_m_K": {"the change of mass alone": 47.7, "the change of the bonds alone": 38.6}, "other_conductivities_W_per_m_K": {"at 200 K": {"pure": 81.1, "with_defects": 56.6}, "at 400 K": {"pure": 36.2, "with_defects": 29.5}, "at 600 K": {"pure": 22.3, "with_defects": 19.6}, "with boundaries that limit free paths to 20 nm, at 300 K": {"pure": 20.0, "with_defects": 16.2}, "with boundaries that limit free paths to 100 nm, at 300 K": {"pure": 33.5, "with_defects": 25.2}, "with boundaries that limit free paths to 1000 nm, at 300 K": {"pure": 44.8, "with_defects": 33.4}}, "below_which_half_of_the_heat_is_carried_by_relaxation_times_at_300_K": {"frequency_THz": {"pure": 6.9}, "free_path_nm": {"pure": 30}}, "mean_scattering_rates_of_phonons_at_300_K_per_ns": {"2 THz": {"by_the_defects": 0.15, "by_their_mass_alone": 0.043, "by_their_bonds_alone": 0.13, "in_the_pure_crystal": 55}, "3 THz": {"by_the_defects": 0.97, "by_their_mass_alone": 0.23, "by_their_bonds_alone": 0.89, "in_the_pure_crystal": 150}, "4 THz": {"by_the_defects": 4.3, "by_their_mass_alone": 0.79, "by_their_bonds_alone": 4.0, "in_the_pure_crystal": 290}, "6 THz": {"by_the_defects": 80, "by_their_mass_alone": 5.3, "by_their_bonds_alone": 56, "in_the_pure_crystal": 310}, "8 THz": {"by_the_defects": 170, "by_their_mass_alone": 13, "by_their_bonds_alone": 180, "in_the_pure_crystal": 350}, "12 THz": {"by_the_defects": 190, "by_their_mass_alone": 20, "by_their_bonds_alone": 190, "in_the_pure_crystal": 550}}}, "lowest_resonance": {"frequency_THz": 6.7}, "the_guest's_neighbours": [{"to": "6 Mg", "distance_Å": 2.26, "stretching_constant_eV_per_Å2": 8.3}], "O's_neighbours_in_the_pure_crystal": [{"to": "6 Mg", "distance_Å": 2.1, "stretching_constant_eV_per_Å2": 1.3}], "principal_stiffnesses_against_moving_that_atom_alone_eV_per_Å2": {"S": [19.6, 19.6, 19.6], "O in the pure crystal": [11.9, 11.9, 11.9]}}}, "agreement": "At 300 K, 1e20 of these defects per cm³ lower the mean conductivity by 22% in r²SCAN, 22% in HSE06 and 24% in PBEsol. So the methods agree closely on the added resistivity, whose largest value is 1.09 times the smallest. Beside that of the O that it replaces, the guest's mean stiffness is 70% higher in r²SCAN, 62% higher in HSE06 and 65% higher in PBEsol. In every method the change of the bonds alone scatters more than that of mass. The lowest resonance is at 7.0 THz in r²SCAN, 6.9 THz in HSE06 and 6.7 THz in PBEsol.", "structure": {"host": {"cell_in_Å": {"r²SCAN": {"a": 4.193}, "HSE06": {"a": 4.197}, "PBEsol": {"a": 4.208}}, "sites_in_r²SCAN": [["Mg", "4a", 0.0, 0.0, 0.0], ["O", "4b", 0.5, 0.5, 0.5]], "starting_structure": "a measured one from the Crystallography Open Database"}, "the_guest's_place_in_r²SCAN_as_fractions_of_the_cell": [0.5, 0.5, 0.5], "nearby_atoms_in_r²SCAN_in_Å_from_the_guest_with_x_along_a_and_y_in_the_plane_of_a_and_b": [["S", 0.0, 0.0, 0.0], ["Mg", 0.0, 0.0, -2.27], ["Mg", 0.0, -2.27, 0.0], ["Mg", 2.27, 0.0, 0.0], ["Mg", 0.0, 0.0, 2.27], ["Mg", -2.27, 0.0, 0.0], ["Mg", 0.0, 2.27, 0.0], ["O", 2.14, 2.14, 0.0], ["O", -2.14, -2.14, 0.0], ["O", -2.14, 0.0, -2.14], ["O", 0.0, 2.14, -2.14], ["O", 2.14, 0.0, 2.14], ["O", 0.0, -2.14, 2.14], ["O", 2.14, -2.14, 0.0], ["O", 0.0, -2.14, -2.14], ["O", 2.14, 0.0, -2.14], ["O", -2.14, 2.14, 0.0], ["O", -2.14, 0.0, 2.14], ["O", 0.0, 2.14, 2.14]]}, "notes": {"on all the methods": ["These values are for this defect alone, spread at random, with no clusters or precipitates. The higher concentrations may be far more than the crystal can dissolve.", "Spin–orbit coupling is left out.", "In r²SCAN, the added resistivity at 1e20 per cm³ changes by 0.8% without the finest mesh of wavevectors, by relaxation times, and by 3.8% if the second neighbours' own force constants come from the strain alone.", "The pure crystal's own force constants and scattering rates were calculated once beforehand, in 138 core-hours, which the runs below leave out."]}, "run_times": ["r²SCAN relaxation in VASP, 2 runs (64 to 216 atoms): 369 to 1,081 s each on 32 vCPUs (AMD EPYC).", "r²SCAN relaxation in VASP (64 atoms): 41 s on 16 vCPUs (AMD EPYC).", "r²SCAN force constants in VASP (64 atoms): 434 s on 16 vCPUs (AMD EPYC).", "the change in the force constants, and the supercell's stability, 4 runs: 2 s each on 4 vCPUs (AMD EPYC).", "r²SCAN force constants in VASP (216 atoms): 2,524 s on 32 vCPUs (AMD EPYC).", "the T-matrix, and the Boltzmann equation in phono3py, 3 runs: 398 to 458 s each on 16 vCPUs (AMD EPYC).", "the scattering's phase shifts, for any resonances, 3 runs: 63 to 72 s each on 16 vCPUs (AMD EPYC, Intel Xeon).", "HSE06 relaxation in VASP (64 atoms): 157 s on 16 vCPUs (AMD EPYC).", "HSE06 force constants in VASP (64 atoms): 645 s on 16 vCPUs (AMD EPYC).", "PBEsol relaxation in VASP (64 atoms): 34 s on 16 vCPUs (AMD EPYC).", "PBEsol force constants in VASP (64 atoms): 179 s on 16 vCPUs (Intel Xeon)."]}